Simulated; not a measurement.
{"formula": "NiPd3O6", "space_group": "Cmmm", "property": "effective masses", "method": {"name": "r²SCAN+U without spin–orbit coupling or phonons, as the bare bands' conductivity masses, averaged over each edge's carriers at 300 K", "program": "The DFT code and BoltzTraP2 26.3.1", "known_error": "We have no test on magnets, whose masses depend strongly on the functional and the U."}, "notes": ["A carrier's mass is the harmonic mean over directions.", "The distance to the next band is the least at one k-point, among the states within 0.1 eV of the edge.", "The moments are held in their order, which a real crystal may have lost at 300 K. Another order, even of nearly the same energy, can halve or double a heavy mass.", "These masses can depend strongly on the U, and with the same U two codes differed by a quarter in one of our tests. Real carriers in such a crystal may hop as small polarons, which are left out.", "The remaining notes are on the crystal's structure and ground state.", "In our tests on oxides of divalent Mn or Ni, the gap in r²SCAN with a U was mostly too narrow, by up to 1.8 eV.", "r²SCAN+U can choose the wrong magnetic order, or give one to a crystal that really has none."], "caution": "Some of these results are doubtful; see the notes after them.", "values": {"electron_mass_mₑ": 0.71, "electron_masses_by_direction_mₑ": {"along b": 0.53, "along a": 0.72, "along c": 1.1}, "electron_density_of_states_mass_mₑ": 0.67, "effective_density_of_conduction_states_at_300_K_per_cm3": 1.4e+19, "distance_to_the_next_conduction_band_of_its_spin_eV": 0.34, "hole_mass_mₑ": 1.4, "hole_masses_by_direction_mₑ": {"along c": 0.51, "along a": 15, "along b": 18}, "hole_density_of_states_mass_mₑ": 6.3, "effective_density_of_valence_states_at_300_K_per_cm3": 3.9e+20, "distance_to_the_next_valence_band_of_its_spin_eV": 0.72}, "structure": {"cell": {"a": 7.149, "b": 9.861, "c": 3.096}, "sites": [["Ni", "2a", 0, 0, 0], ["Pd", "2b", 0.5, 0, 0], ["Pd", "4f", 0.25, 0.25, 0.5], ["O", "4j", 0, 0.1474, 0.5], ["O", "8p", 0.2079, 0.3735, 0]], "relaxed_in": "r²SCAN+U (U = 2.4 eV on Ni)", "starting_structure": "a calculated one from the Alexandria database"}, "ground_state": {"method": "r²SCAN+U", "program": "dft", "energy_above_hull_meV_per_atom": 0, "magnetic_order": "antiferromagnetic"}, "notes_on_the_results": {"notes": ["The gap of these bands, 0.29 eV, is well under HSE06's, 1.02, but HSE06 can overstate the gaps of such compounds, so either may be the nearer.", "The real crystal may be a metal, without these band edges.", "The magnetic cell is twice as large as the crystal's primitive cell. That folds the bands, so the next band can be the same one, brought from another wavevector."]}, "run_times": {"this_property": ["r²SCAN+U single point with band energies, 7 runs (20 atoms, 180 k-points, spin-polarised): from 16 s (bands at 1 k-point) to 72 s (bands at 320 k-points) on 16 vCPUs (AMD EPYC), summing to 5.5 min.", "BoltzTraP2, band interpolation and Boltzmann transport (20 atoms, 6 bands, 671 irreducible k-points): 26 s on 4 vCPUs (AMD EPYC).", "Together these used 89 vCPU-minutes."]}}